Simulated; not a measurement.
{"formula": "MnO", "space_group": "Fm-3m", "property": "dielectric response", "method": {"name": "r²SCAN+U (U = 1.7 eV on Mn) finite displacements for the vibrations and the Born charges, by forces and Berry phases, and HSE06 perturbation theory for the electronic permittivity, at 0 K, in its magnetic order and averaged over that order's domains", "program": "dft", "known_error": "In our tests of this method on magnetic insulators in which HSE06 gave a value, most of them with a U, the electronic permittivity was typically 5% from the measured one (12 crystals, whose mean errors reached 10%), and the static one typically 7% (15, many measured at room temperature, whose mean errors reached 21%)."}, "notes": ["Perturbation theory here doesn't take r²SCAN with spin, so the electronic permittivity is HSE06's, on the same structure.", "The indices and the reflectance, at normal incidence, hold well below the gap and above the vibrations, and the polarisability is by Clausius and Mossotti's relation.", "The listed frequencies are harmonic, at Γ and transverse, with each degenerate set given once. Stability away from Γ wasn't calculated.", "The remaining notes are on the crystal's structure and ground state.", "In our tests on oxides of divalent Mn or Ni, the gap in r²SCAN with a U was mostly too narrow, by up to 1.8 eV.", "r²SCAN+U can choose the wrong magnetic order, or give one to a crystal that really has none."], "caution": "The crystal's structure or ground state is in some doubt; see the notes after the results.", "structure": {"cell": {"a": 4.442}, "sites": [["Mn", "4a", 0, 0, 0], ["O", "4b", 0.5, 0.5, 0.5]], "relaxed_in": "r²SCAN+U (U = 1.7 eV on Mn)", "starting_structure": "a measured one from the Crystallography Open Database"}, "values": {"static_permittivity": 20.7, "electronic_permittivity": 4.6, "ionic_permittivity": 16.1, "refractive_index": 2.15, "principal_refractive_indices": [2.145, 2.145, 2.145], "birefringence": 0.0, "reflectance_below_the_gap": 0.133, "electronic_polarisability_Å3_per_formula_unit": 2.85, "static_permittivity_tensor": [[20.7, 0, 0], [0, 20.7, 0], [0, 0, 20.7]], "electronic_permittivity_tensor": [[4.6, 0, 0], [0, 4.6, 0], [0, 0, 4.6]], "born_charges_e": [{"site": "Mn", "mean": 2.41}, {"site": "O", "mean": -2.41}], "infrared_active_frequencies_cm-1": [256], "permittivity_that_each_adds": [16.1], "other_optical_frequencies_cm-1": [], "highest_polar_longitudinal_frequency_cm-1": 543}, "measured": ["The measured highest infrared-active phonon that isn't an LO mode is 267 cm⁻¹, at room temperature, by infrared reflectivity, on a single crystal (Kant et al., 2010).", "The measured static permittivity is 20.75, against 18.05 to 18.92 at radio frequencies, at room temperature, from infrared reflectivity, on a single crystal (Rudolf et al., arXiv:0707.0820, 2007).", "Another published value of the static permittivity is 18, at room temperature (quoted by Hoang, arXiv:1412.4688, 2014).", "The measured electronic permittivity is 4.87, at room temperature, by infrared reflectivity, on a single crystal (Kant et al., 2010).", "The measured refractive index is 2.17, for visible light (quoted by Fleischer et al., U.S. Geological Survey Bulletin 1627, 1984).", "A measured frequency includes anharmonicity, which a harmonic one leaves out, and a mode that the measurement doesn't see can lie higher.", "A static permittivity can change greatly with temperature where a phonon is soft.", "An index that is measured with visible or near-infrared light lies above its long-wavelength limit, and the more so the nearer the light is to the gap.", "Measured: electronic permittivity 4.95 (experimental column of Table I).", "Measured: electronic permittivity 4.95 (NaCl type, infrared reflectivity oscillator fit).", "Measured: highest zone-centre phonon 262.1 cm⁻¹ (rock salt, paramagnetic, 300 K, inelastic neutron scattering).", "Measured: highest zone-centre phonon 293.6 cm⁻¹ (rhombohedrally distorted rock salt, type-II antiferromagnetic, single crystal, 4.3 K, inelastic neutron scattering).", "Measured: highest zone-centre phonon 292 cm⁻¹ (antiferromagnetic, rhombohedrally distorted rocksalt, single crystal, 5 K, far-infrared reflectivity).", "Measured: refractive index 2.18 (at 589 nm).", "Measured: refractive index 2.16 (manganosite, red light).", "Measured: refractive index 2.17 (halite type, at 589 nm).", "Measured: static permittivity 18.6 (298 K, at audio frequency).", "Measured: static permittivity 18.1 (single crystal, 300 K, 100 Hz to 10 MHz).", "Measured: static permittivity 20.6 (antiferromagnetic, rhombohedrally distorted rocksalt, single crystal, 5 K, far-infrared reflectivity).", "Measured: zone-centre LO phonon 570 cm⁻¹ (reflectance).", "Measured: zone-centre LO phonon 550 cm⁻¹ (rocksalt, 298 K, IR reflectance).", "Measured: zone-centre LO phonon 552 cm⁻¹ (rocksalt, 298 K, IR reflectance)."], "ground_state": {"method": "r²SCAN+U", "program": "dft", "energy_above_hull_meV_per_atom": 0, "magnetic_order": "antiferromagnetic"}, "notes_on_the_results": {"notes": ["The ions' part of the static permittivity comes from the vibration at 256 cm⁻¹, whose kinetic energy is 77% O and 23% Mn.", "The structure's symmetry forbids piezoelectricity.", "For comparison, the crystal was relaxed again and calculated wholly in PBEsol, with a U of 3.9 eV on Mn. Its volume there is 0.3% larger. That gives a mean electronic permittivity of 5.21 and a static one of 22.0, with the lowest vibration at 250 cm⁻¹. That relaxation, and any run in PBEsol with phonons or Berry phases, count in this record's times, but not in its values.", "The remaining notes are on the crystal's structure and ground state.", "The lowest calculated mixture of competing phases rests on the fitted energy of Mn, with which that metal's compounds are usually off by 0.1 eV for each of its atoms, and seldom by over 0.3. Alloys and other metal-rich compounds of Mn are left out in r²SCAN+U, and one of them might lower the mixture.", "In its magnetic order, a distortion strains the crystal by up to 1.4%, which is averaged out in the structure that is given."]}, "run_times": {"this_property": ["r²SCAN+U finite-difference Γ-point phonons with their ground state (4 atoms, 432 k-points, spin-polarised): 22 s on 16 vCPUs (AMD EPYC).", "r²SCAN+U single point with Berry-phase polarisation, 3 runs (4 atoms, 9×9×9 k-mesh, spin-polarised): 14 to 38 s each on 4 vCPUs (AMD EPYC), summing to 90 s.", "HSE06 single point (4 atoms, 108 k-points, spin-polarised): 6 s on 16 vCPUs (AMD EPYC).", "HSE06 DFPT permittivity and Born charges with their ground state (4 atoms, 108 k-points, 144-point k-mesh for the field's response in a reduced basis, 1,176-point k-mesh for the sum of the electric susceptibility, 48-point k-mesh for the exact exchange in that response, spin-polarised): 1.8 min on 16 vCPUs (AMD EPYC).", "PBEsol+U single point, 2 runs (4 atoms, spin-polarised): 7 s (196 k-points) and 9 s (864 k-points) on 4 vCPUs (Intel Xeon).", "PBEsol+U relaxation (4 atoms, 196 k-points, spin-polarised, 5 steps): 15 s on 4 vCPUs (Intel Xeon).", "PBEsol+U single point with band energies, 2 runs (4 atoms, 864 k-points, spin-polarised): 11 s (bands at 18 k-points) and 14 s (bands at 150 k-points) on 4 vCPUs (Intel Xeon).", "PBEsol+U DFPT Γ-point phonons, permittivity and Born charges with their ground state (4 atoms, 432 k-points, 576-point k-mesh for the field's response in a reduced basis, 2,048-point k-mesh for the sum of the electric susceptibility, spin-polarised): 2.5 min on 4 vCPUs (AMD EPYC).", "Together these used 57 vCPU-minutes."]}}